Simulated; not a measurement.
{"formula": "CeAl4C4", "space_group": "I4/m", "property": "refractive index and optical absorption", "method": {"name": "r²SCAN by independent particles, moved to HSE06's gap, without excitons, local fields, phonons or spin–orbit coupling", "program": "dft", "known_error": "In our tests on 54 crystals with direct gaps over 1.2 eV, it missed the refractive index measured below the gap by 3% on average, while Abbe numbers were about a quarter too high, and absorption near the edge was often only half the measured."}, "notes": ["r²SCAN misplaces the f levels of Ce, so the transitions from or to them are unreliable.", "The onsets share the error of HSE06's gap. In our three tests on gaps that end in an empty f level, HSE06 without spin–orbit coupling lay 0 to 1.1 eV above the measured optical gap.", "Coordinates of k are in the reciprocal axes of the conventional cell.", "The remaining notes are on the crystal's structure and ground state.", "r²SCAN leaves the 4f electron of trivalent Ce at the Fermi level, which can make an insulator a metal. A partly filled 4f shell has several states in r²SCAN, and a calculation can end in one that is up to 0.1 eV per atom above the lowest."], "structure": {"cell": {"a": 8.178, "c": 3.315}, "sites": [["Ce", "2a", 0, 0, 0], ["Al", "8h", 0.1807, 0.358, 0], ["C", "8h", 0.2479, 0.589, 0]], "relaxed_in": "r²SCAN", "starting_structure": "a guess, made by putting other elements into another crystal's structure, and relaxing or resizing it with learned potentials"}, "values": {"refractive_index_at_long_wavelengths": 3.75, "electronic_permittivity": 14.1, "refractive_index_at_589_nm": 3.59, "refractive_index_at_589_nm_by_polarisation": {"across c": 3.62, "along c": 3.54}, "birefringence_at_long_wavelengths": 0.049, "birefringence_at_589_nm": 0.079, "abbe_number": null, "onset_of_direct_absorption_at_1_per_μm_eV": 1.1, "onset_above_band_gap_eV": 0.33, "onset_of_direct_absorption_at_10_per_μm_eV": 1.42, "direct_absorption_at_589_nm_per_μm": 55, "efficiency_of_an_ideal_solar_cell_0.5_μm_thick_by_direct_absorption_percent": 19.6}, "ground_state": {"method": "r²SCAN", "program": "dft", "energy_above_hull_meV_per_atom": 20, "magnetic_order": "none"}, "notes_on_the_results": {"notes": ["Every transition is moved up by 0.37 eV, which makes the least direct gap 1.09 eV, as in HSE06. The band gap in HSE06 is 0.77 eV, and without phonons nothing is absorbed between the two.", "The transition across r²SCAN's least direct gap, at a point near k = (0.04, 0.37, 0.01), is weak: its Kane energy 2|p|²/m is 0.05 eV, as a mean over polarisations (0.08 across c and 0.00 along c). No transition at that point up to 3.0 eV higher has a mean Kane energy of 1 eV.", "Some polarisation reaches 1 per μm at 1.09 eV, and at 1.32 eV all of them do, a spread of 0.22 eV. By axis, it is first reached at 1.09 eV across c and 1.32 eV along c.", "Up to 8 eV, the mean ε₂, smoothed by 0.1 eV, has a peak of 18 at 2.0 eV.", "Light of 589 nm lies above the direct gap, so the index there is the real part of a complex one, which we haven't tested and which can change fast with the wavelength. The mean index doesn't rise from 656 nm to 486, where it is 4.39 and 2.63, so it has no Abbe number.", "Sunlight (AM1.5G) offers 56.2 mA/cm² above the band gap of 0.77 eV, of which a film 500 nm thick on a mirror, with no reflection at its front, absorbs 43.7 by direct transitions. With only the radiative loss of a perfect absorber with that gap, a film's efficiency would be 19.6%.", "The remaining notes are on the crystal's structure and ground state.", "At its size, the gap in r²SCAN is typically 20 to 40% too narrow, by our tests, and can be under half the real one."]}, "run_times": {"this_property": ["HSE06 single point with band energies (9 atoms, 192 k-points, bands at 3 k-points): 48 s on 16 vCPUs (Intel Xeon).", "r²SCAN single point with independent-particle optics (9 atoms, 324 k-points, 162-point k-mesh for the optics, 58 bands, k·p interpolation between the k-points): 24 s on 4 vCPUs (Intel Xeon).", "r²SCAN single point with independent-particle optics (9 atoms, 324 k-points, 1 k-point for the optics, 24 empty bands): 17 s on 4 vCPUs (Intel Xeon).", "Together these used 16 vCPU-minutes."]}}